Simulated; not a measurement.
{"formula": "KSmP4O12", "space_group": "C2/c", "property": "infrared spectrum", "method": {"name": "r²SCAN, from the harmonic vibrations at Γ and the Born charges", "program": "our DFT code", "known_error": "In our tests of r²SCAN on 200 measured infrared and Raman lines of 41 crystals, half of the frequencies were within 1.6% and nine in ten within 7%, soft ones worst, but no intensity was compared with a measurement; none of those tests used our PAW files with 4f in the core."}, "notes": ["By symmetry, the optical modes are 26Ag + 28Bg, seen in Raman spectra alone; and 25Au + 26Bu, seen in infrared spectra alone.", "Only a few kinds of bond are examined in naming a mode's motion, so it may also stretch others.", "The lines are at their harmonic, transverse frequencies. Stability away from Γ wasn't calculated. Intensities are areas, averaged over directions and for a mole of the formula as it's written. A relative one has the largest as 100, and is null where symmetry forbids the line. Brackets give the direction of the field that is absorbed. Only the main shares of the kinetic energy are given.", "The remaining notes are on the crystal's structure and ground state.", "Sm is calculated as trivalent, with its 4f electrons held in the core, so their moment and levels are left out. Its PAW file is pslibrary's, regenerated with an added f projector that was set by agreement with VASP.", "Sm's empty 4f level may really lie below the conduction band, and narrow the gap.", "The gap in r²SCAN is usually too narrow, unless a real 4f level lies inside it."], "caution": "Some of these results are doubtful; see the notes after them.", "values": {"infrared_active_lines": 51, "strongest_line_cm-1": 986, "its_intensity_km_per_mol": 2117, "total_intensity_km_per_mol": 12924, "highest_polar_longitudinal_frequency_cm-1": 1353, "lines": [{"frequency_cm-1": 11, "symmetry": "Bu (⊥ b)", "relative_intensity": 2, "raman_active": false, "kinetic_energy": "K 70%, O 19%"}, {"frequency_cm-1": 40, "symmetry": "Bg", "relative_intensity": null, "raman_active": true, "kinetic_energy": "K 98%"}, {"frequency_cm-1": 83, "symmetry": "Bg", "relative_intensity": null, "raman_active": true, "kinetic_energy": "O 62%, Sm 24%"}, {"frequency_cm-1": 89, "symmetry": "Au (∥ b)", "relative_intensity": 0, "raman_active": false, "kinetic_energy": "O 57%, P 30%", "motion": "shifts P₄O₁₂ groups"}, {"frequency_cm-1": 89, "symmetry": "Ag", "relative_intensity": null, "raman_active": true, "kinetic_energy": "O 83%"}, {"frequency_cm-1": 90, "symmetry": "Ag", "relative_intensity": null, "raman_active": true, "kinetic_energy": "O 41%, K 30%, P 16%"}, {"frequency_cm-1": 96, "symmetry": "Bu (⊥ b)", "relative_intensity": 0, "raman_active": false, "kinetic_energy": "O 48%, P 27%, K 24%", "motion": "shifts P₄O₁₂ groups"}, {"frequency_cm-1": 105, "symmetry": "Bg", "relative_intensity": null, "raman_active": true, "kinetic_energy": "K 70%, O 20%"}, {"frequency_cm-1": 113, "symmetry": "Ag", "relative_intensity": null, "raman_active": true, "kinetic_energy": "Sm 52%, O 36%"}, {"frequency_cm-1": 113, "symmetry": "Bu (⊥ b)", "relative_intensity": 0, "raman_active": false, "kinetic_energy": "K 75%"}, {"frequency_cm-1": 124, "symmetry": "Bg", "relative_intensity": null, "raman_active": true, "kinetic_energy": "Sm 68%, O 29%"}, {"frequency_cm-1": 131, "symmetry": "Ag", "relative_intensity": null, "raman_active": true, "kinetic_energy": "O 65%, K 19%"}, {"frequency_cm-1": 132, "symmetry": "Au (∥ b)", "relative_intensity": 4, "raman_active": false, "kinetic_energy": "K 54%, O 33%"}, {"frequency_cm-1": 134, "symmetry": "Bg", "relative_intensity": null, "raman_active": true, "kinetic_energy": "O 56%, Sm 25%, P 17%"}, {"frequency_cm-1": 141, "symmetry": "Au (∥ b)", "relative_intensity": 0, "raman_active": false, "kinetic_energy": "O 40%, Sm 29%, K 16%"}, {"frequency_cm-1": 150, "symmetry": "Ag", "relative_intensity": null, "raman_active": true, "kinetic_energy": "K 40%, O 39%, P 18%"}, {"frequency_cm-1": 152, "symmetry": "Bg", "relative_intensity": null, "raman_active": true, "kinetic_energy": "O 67%, K 16%", "motion": "bends P₄O₁₂ groups"}, {"frequency_cm-1": 155, "symmetry": "Bg", "relative_intensity": null, "raman_active": true, "kinetic_energy": "O 62%, P 22%, Sm 16%", "motion": "turns P₄O₁₂ groups"}, {"frequency_cm-1": 156, "symmetry": "Au (∥ b)", "relative_intensity": 1, "raman_active": false, "kinetic_energy": "O 58%, P 33%", "motion": "shifts P₄O₁₂ groups"}, {"frequency_cm-1": 157, "symmetry": "Bu (⊥ b)", "relative_intensity": 4, "raman_active": false, "kinetic_energy": "O 70%, Sm 20%", "motion": "bends P₄O₁₂ groups"}, {"frequency_cm-1": 163, "symmetry": "Ag", "relative_intensity": null, "raman_active": true, "kinetic_energy": "O 69%, P 25%", "motion": "turns P₄O₁₂ groups"}, {"frequency_cm-1": 171, "symmetry": "Bu (⊥ b)", "relative_intensity": 12, "raman_active": false, "kinetic_energy": "Sm 43%, O 33%"}, {"frequency_cm-1": 174, "symmetry": "Bu (⊥ b)", "relative_intensity": 0, "raman_active": false, "kinetic_energy": "O 86%", "motion": "bends P₄O₁₂ groups"}, {"frequency_cm-1": 178, "symmetry": "Bu (⊥ b)", "relative_intensity": 9, "raman_active": false, "kinetic_energy": "Sm 50%, O 37%"}, {"frequency_cm-1": 179, "symmetry": "Au (∥ b)", "relative_intensity": 3, "raman_active": false, "kinetic_energy": "O 59%, Sm 28%"}, {"frequency_cm-1": 183, "symmetry": "Bg", "relative_intensity": null, "raman_active": true, "kinetic_energy": "O 72%, P 19%", "motion": "turns P₄O₁₂ groups"}, {"frequency_cm-1": 189, "symmetry": "Ag", "relative_intensity": null, "raman_active": true, "kinetic_energy": "O 74%"}, {"frequency_cm-1": 199, "symmetry": "Bg", "relative_intensity": null, "raman_active": true, "kinetic_energy": "O 42%, Sm 40%"}, {"frequency_cm-1": 200, "symmetry": "Au (∥ b)", "relative_intensity": 0, "raman_active": false, "kinetic_energy": "O 89%", "motion": "bends P₄O₁₂ groups"}, {"frequency_cm-1": 212, "symmetry": "Bg", "relative_intensity": null, "raman_active": true, "kinetic_energy": "O 89%", "motion": "bends P₄O₁₂ groups"}, {"frequency_cm-1": 213, "symmetry": "Bu (⊥ b)", "relative_intensity": 4, "raman_active": false, "kinetic_energy": "O 86%", "motion": "bends P₄O₁₂ groups"}, {"frequency_cm-1": 227, "symmetry": "Au (∥ b)", "relative_intensity": 0, "raman_active": false, "kinetic_energy": "O 89%", "motion": "bends P₄O₁₂ groups"}, {"frequency_cm-1": 230, "symmetry": "Ag", "relative_intensity": null, "raman_active": true, "kinetic_energy": "O 90%", "motion": "bends P₄O₁₂ groups"}, {"frequency_cm-1": 237, "symmetry": "Ag", "relative_intensity": null, "raman_active": true, "kinetic_energy": "O 68%, P 29%", "motion": "bends P₄O₁₂ groups"}, {"frequency_cm-1": 247, "symmetry": "Bg", "relative_intensity": null, "raman_active": true, "kinetic_energy": "O 66%, P 32%", "motion": "bends P₄O₁₂ groups"}, {"frequency_cm-1": 256, "symmetry": "Bu (⊥ b)", "relative_intensity": 0, "raman_active": false, "kinetic_energy": "O 97%", "motion": "bends P₄O₁₂ groups"}, {"frequency_cm-1": 261, "symmetry": "Au (∥ b)", "relative_intensity": 0, "raman_active": false, "kinetic_energy": "O 99%", "motion": "bends P₄O₁₂ groups"}, {"frequency_cm-1": 309, "symmetry": "Au (∥ b)", "relative_intensity": 0, "raman_active": false, "kinetic_energy": "O 95%", "motion": "bends P₄O₁₂ groups"}, {"frequency_cm-1": 310, "symmetry": "Bu (⊥ b)", "relative_intensity": 0, "raman_active": false, "kinetic_energy": "O 94%", "motion": "bends P₄O₁₂ groups"}, {"frequency_cm-1": 315, "symmetry": "Bu (⊥ b)", "relative_intensity": 2, "raman_active": false, "kinetic_energy": "O 88%", "motion": "bends P₄O₁₂ groups"}, {"frequency_cm-1": 319, "symmetry": "Au (∥ b)", "relative_intensity": 0, "raman_active": false, "kinetic_energy": "O 86%", "motion": "bends P₄O₁₂ groups"}, {"frequency_cm-1": 321, "symmetry": "Bg", "relative_intensity": null, "raman_active": true, "kinetic_energy": "O 84%, P 15%", "motion": "bends P₄O₁₂ groups"}, {"frequency_cm-1": 325, "symmetry": "Ag", "relative_intensity": null, "raman_active": true, "kinetic_energy": "O 85%", "motion": "bends P₄O₁₂ groups"}, {"frequency_cm-1": 335, "symmetry": "Bu (⊥ b)", "relative_intensity": 5, "raman_active": false, "kinetic_energy": "O 92%", "motion": "bends P₄O₁₂ groups"}, {"frequency_cm-1": 338, "symmetry": "Bg", "relative_intensity": null, "raman_active": true, "kinetic_energy": "O 85%", "motion": "bends P₄O₁₂ groups"}, {"frequency_cm-1": 344, "symmetry": "Ag", "relative_intensity": null, "raman_active": true, "kinetic_energy": "O 87%", "motion": "bends P₄O₁₂ groups"}, {"frequency_cm-1": 346, "symmetry": "Au (∥ b)", "relative_intensity": 0, "raman_active": false, "kinetic_energy": "O 93%", "motion": "bends P₄O₁₂ groups"}, {"frequency_cm-1": 358, "symmetry": "Bg", "relative_intensity": null, "raman_active": true, "kinetic_energy": "O 88%", "motion": "bends P₄O₁₂ groups"}, {"frequency_cm-1": 365, "symmetry": "Ag", "relative_intensity": null, "raman_active": true, "kinetic_energy": "O 82%, P 18%", "motion": "bends P₄O₁₂ groups"}, {"frequency_cm-1": 388, "symmetry": "Bu (⊥ b)", "relative_intensity": 1, "raman_active": false, "kinetic_energy": "O 92%", "motion": "bends P₄O₁₂ groups"}, {"frequency_cm-1": 392, "symmetry": "Au (∥ b)", "relative_intensity": 3, "raman_active": false, "kinetic_energy": "O 90%", "motion": "bends P₄O₁₂ groups"}, {"frequency_cm-1": 398, "symmetry": "Ag", "relative_intensity": null, "raman_active": true, "kinetic_energy": "O 77%, P 23%", "motion": "bends P₄O₁₂ groups"}, {"frequency_cm-1": 399, "symmetry": "Bg", "relative_intensity": null, "raman_active": true, "kinetic_energy": "O 74%, P 25%", "motion": "bends P₄O₁₂ groups"}, {"frequency_cm-1": 456, "symmetry": "Bg", "relative_intensity": null, "raman_active": true, "kinetic_energy": "O 89%", "motion": "bends P₄O₁₂ groups"}, {"frequency_cm-1": 457, "symmetry": "Ag", "relative_intensity": null, "raman_active": true, "kinetic_energy": "O 89%", "motion": "bends P₄O₁₂ groups"}, {"frequency_cm-1": 463, "symmetry": "Bg", "relative_intensity": null, "raman_active": true, "kinetic_energy": "O 59%, P 41%", "motion": "bends P₄O₁₂ groups"}, {"frequency_cm-1": 464, "symmetry": "Ag", "relative_intensity": null, "raman_active": true, "kinetic_energy": "O 58%, P 42%", "motion": "bends P₄O₁₂ groups"}, {"frequency_cm-1": 469, "symmetry": "Bu (⊥ b)", "relative_intensity": 2, "raman_active": false, "kinetic_energy": "O 71%, P 29%", "motion": "bends P₄O₁₂ groups"}, {"frequency_cm-1": 470, "symmetry": "Au (∥ b)", "relative_intensity": 0, "raman_active": false, "kinetic_energy": "O 71%, P 28%", "motion": "bends P₄O₁₂ groups"}, {"frequency_cm-1": 476, "symmetry": "Bu (⊥ b)", "relative_intensity": 25, "raman_active": false, "kinetic_energy": "O 71%, P 29%", "motion": "bends P₄O₁₂ groups"}, {"frequency_cm-1": 477, "symmetry": "Au (∥ b)", "relative_intensity": 9, "raman_active": false, "kinetic_energy": "O 67%, P 33%", "motion": "bends P₄O₁₂ groups"}, {"frequency_cm-1": 493, "symmetry": "Bg", "relative_intensity": null, "raman_active": true, "kinetic_energy": "O 73%, P 26%", "motion": "bends P₄O₁₂ groups"}, {"frequency_cm-1": 495, "symmetry": "Ag", "relative_intensity": null, "raman_active": true, "kinetic_energy": "O 73%, P 26%", "motion": "bends P₄O₁₂ groups"}, {"frequency_cm-1": 496, "symmetry": "Bu (⊥ b)", "relative_intensity": 0, "raman_active": false, "kinetic_energy": "O 72%, P 28%", "motion": "bends P₄O₁₂ groups"}, {"frequency_cm-1": 499, "symmetry": "Au (∥ b)", "relative_intensity": 32, "raman_active": false, "kinetic_energy": "O 71%, P 29%", "motion": "bends P₄O₁₂ groups"}, {"frequency_cm-1": 534, "symmetry": "Bu (⊥ b)", "relative_intensity": 5, "raman_active": false, "kinetic_energy": "O 70%, P 30%", "motion": "bends P₄O₁₂ groups"}, {"frequency_cm-1": 538, "symmetry": "Au (∥ b)", "relative_intensity": 3, "raman_active": false, "kinetic_energy": "O 73%, P 27%", "motion": "bends P₄O₁₂ groups"}, {"frequency_cm-1": 548, "symmetry": "Bg", "relative_intensity": null, "raman_active": true, "kinetic_energy": "O 80%, P 19%", "motion": "bends P₄O₁₂ groups"}, {"frequency_cm-1": 548, "symmetry": "Ag", "relative_intensity": null, "raman_active": true, "kinetic_energy": "O 82%, P 18%", "motion": "bends P₄O₁₂ groups"}, {"frequency_cm-1": 572, "symmetry": "Au (∥ b)", "relative_intensity": 0, "raman_active": false, "kinetic_energy": "O 70%, P 30%", "motion": "bends P₄O₁₂ groups"}, {"frequency_cm-1": 573, "symmetry": "Bu (⊥ b)", "relative_intensity": 11, "raman_active": false, "kinetic_energy": "O 71%, P 29%", "motion": "bends P₄O₁₂ groups"}, {"frequency_cm-1": 577, "symmetry": "Bg", "relative_intensity": null, "raman_active": true, "kinetic_energy": "O 81%, P 19%", "motion": "bends P₄O₁₂ groups"}, {"frequency_cm-1": 580, "symmetry": "Ag", "relative_intensity": null, "raman_active": true, "kinetic_energy": "O 79%, P 21%", "motion": "bends P₄O₁₂ groups"}, {"frequency_cm-1": 673, "symmetry": "Bg", "relative_intensity": null, "raman_active": true, "kinetic_energy": "O 56%, P 43%", "motion": "stretches P–O symmetrically"}, {"frequency_cm-1": 677, "symmetry": "Ag", "relative_intensity": null, "raman_active": true, "kinetic_energy": "O 58%, P 42%", "motion": "stretches P–O symmetrically"}, {"frequency_cm-1": 692, "symmetry": "Bu (⊥ b)", "relative_intensity": 6, "raman_active": false, "kinetic_energy": "P 62%, O 37%", "motion": "stretches P–O"}, {"frequency_cm-1": 702, "symmetry": "Au (∥ b)", "relative_intensity": 14, "raman_active": false, "kinetic_energy": "P 60%, O 40%", "motion": "stretches P–O"}, {"frequency_cm-1": 724, "symmetry": "Bu (⊥ b)", "relative_intensity": 13, "raman_active": false, "kinetic_energy": "P 51%, O 49%", "motion": "stretches P–O"}, {"frequency_cm-1": 744, "symmetry": "Au (∥ b)", "relative_intensity": 0, "raman_active": false, "kinetic_energy": "O 54%, P 46%", "motion": "stretches P–O"}, {"frequency_cm-1": 793, "symmetry": "Bg", "relative_intensity": null, "raman_active": true, "kinetic_energy": "P 71%, O 29%", "motion": "stretches P–O"}, {"frequency_cm-1": 810, "symmetry": "Ag", "relative_intensity": null, "raman_active": true, "kinetic_energy": "P 70%, O 30%", "motion": "stretches P–O"}, {"frequency_cm-1": 911, "symmetry": "Ag", "relative_intensity": null, "raman_active": true, "kinetic_energy": "O 88%", "motion": "stretches P–O antisymmetrically"}, {"frequency_cm-1": 911, "symmetry": "Bg", "relative_intensity": null, "raman_active": true, "kinetic_energy": "O 88%", "motion": "stretches P–O antisymmetrically"}, {"frequency_cm-1": 986, "symmetry": "Au (∥ b)", "relative_intensity": 100, "raman_active": false, "kinetic_energy": "O 79%, P 21%", "motion": "stretches P–O"}, {"frequency_cm-1": 993, "symmetry": "Bu (⊥ b)", "relative_intensity": 17, "raman_active": false, "kinetic_energy": "O 81%, P 19%", "motion": "stretches P–O"}, {"frequency_cm-1": 1010, "symmetry": "Au (∥ b)", "relative_intensity": 16, "raman_active": false, "kinetic_energy": "O 79%, P 21%", "motion": "stretches P–O"}, {"frequency_cm-1": 1014, "symmetry": "Bu (⊥ b)", "relative_intensity": 98, "raman_active": false, "kinetic_energy": "O 80%, P 20%", "motion": "stretches P–O"}, {"frequency_cm-1": 1053, "symmetry": "Bg", "relative_intensity": null, "raman_active": true, "kinetic_energy": "O 83%, P 17%", "motion": "stretches P–O"}, {"frequency_cm-1": 1059, "symmetry": "Ag", "relative_intensity": null, "raman_active": true, "kinetic_energy": "O 89%", "motion": "stretches P–O"}, {"frequency_cm-1": 1074, "symmetry": "Bg", "relative_intensity": null, "raman_active": true, "kinetic_energy": "O 85%, P 15%", "motion": "stretches P–O symmetrically"}, {"frequency_cm-1": 1080, "symmetry": "Ag", "relative_intensity": null, "raman_active": true, "kinetic_energy": "O 78%, P 22%", "motion": "stretches P–O symmetrically"}, {"frequency_cm-1": 1112, "symmetry": "Au (∥ b)", "relative_intensity": 4, "raman_active": false, "kinetic_energy": "O 79%, P 21%", "motion": "stretches P–O"}, {"frequency_cm-1": 1114, "symmetry": "Bu (⊥ b)", "relative_intensity": 0, "raman_active": false, "kinetic_energy": "O 79%, P 21%", "motion": "stretches P–O"}, {"frequency_cm-1": 1120, "symmetry": "Bu (⊥ b)", "relative_intensity": 22, "raman_active": false, "kinetic_energy": "O 79%, P 21%", "motion": "stretches P–O"}, {"frequency_cm-1": 1124, "symmetry": "Au (∥ b)", "relative_intensity": 7, "raman_active": false, "kinetic_energy": "O 79%, P 21%", "motion": "stretches P–O"}, {"frequency_cm-1": 1155, "symmetry": "Bg", "relative_intensity": null, "raman_active": true, "kinetic_energy": "O 70%, P 30%", "motion": "stretches P–O symmetrically"}, {"frequency_cm-1": 1180, "symmetry": "Ag", "relative_intensity": null, "raman_active": true, "kinetic_energy": "O 70%, P 30%", "motion": "stretches P–O symmetrically"}, {"frequency_cm-1": 1223, "symmetry": "Ag", "relative_intensity": null, "raman_active": true, "kinetic_energy": "O 55%, P 45%", "motion": "stretches P–O antisymmetrically"}, {"frequency_cm-1": 1230, "symmetry": "Bu (⊥ b)", "relative_intensity": 73, "raman_active": false, "kinetic_energy": "O 55%, P 45%", "motion": "stretches P–O antisymmetrically"}, {"frequency_cm-1": 1237, "symmetry": "Bg", "relative_intensity": null, "raman_active": true, "kinetic_energy": "O 55%, P 45%", "motion": "stretches P–O antisymmetrically"}, {"frequency_cm-1": 1248, "symmetry": "Au (∥ b)", "relative_intensity": 14, "raman_active": false, "kinetic_energy": "O 56%, P 44%", "motion": "stretches P–O antisymmetrically"}, {"frequency_cm-1": 1248, "symmetry": "Ag", "relative_intensity": null, "raman_active": true, "kinetic_energy": "O 55%, P 45%", "motion": "stretches P–O antisymmetrically"}, {"frequency_cm-1": 1264, "symmetry": "Bu (⊥ b)", "relative_intensity": 86, "raman_active": false, "kinetic_energy": "O 55%, P 45%", "motion": "stretches P–O antisymmetrically"}, {"frequency_cm-1": 1270, "symmetry": "Bg", "relative_intensity": null, "raman_active": true, "kinetic_energy": "O 55%, P 45%", "motion": "stretches P–O antisymmetrically"}, {"frequency_cm-1": 1352, "symmetry": "Au (∥ b)", "relative_intensity": 0, "raman_active": false, "kinetic_energy": "O 55%, P 45%", "motion": "stretches P–O antisymmetrically"}]}, "structure": {"cell": {"a": 7.866, "b": 12.402, "c": 10.566, "beta": 110.7}, "sites": [["K", "4e", 0, 0.1838, 0.25], ["Sm", "4e", 0, 0.8804, 0.25], ["P", "8f", 0.0422, 0.3287, 0.9996], ["P", "8f", 0.2172, 0.4772, 0.4402], ["O", "8f", 0.0595, 0.2437, 0.5974], ["O", "8f", 0.0691, 0.4278, 0.9132], ["O", "8f", 0.0932, 0.3728, 0.4281], ["O", "8f", 0.151, 0.0135, 0.4184], ["O", "8f", 0.2112, 0.2988, 0.1133], ["O", "8f", 0.2192, 0.0259, 0.6757]], "relaxed_in": "r²SCAN", "starting_structure": "a measured one from the Crystallography Open Database"}, "ground_state": {"method": "r²SCAN", "program": "our DFT code", "energy_above_hull_meV_per_atom": 0, "magnetic_order_without_4f_moments": "none"}, "notes_on_the_results": {"notes": ["The second strongest line, at 1014 cm⁻¹, is 98% as strong as the strongest, so a small error could make them change places.", "The Born charges, as means over directions and each element's atoms, are 1.25 for K, 4.14 for Sm, 3.60 for P and −1.65 for O. A line's dipole needn't follow from the mean Born charges, since their principal values run from −3.35 to −0.89 for O.", "The polar mode at 11 cm⁻¹ is so soft that a small error in the forces would move it far.", "The lowest vibration at Γ, at 11 cm⁻¹, is too near zero to tell whether the crystal would distort."]}, "run_times": {"this_property": ["Our DFT code, r²SCAN DFPT Γ-point phonons, permittivity and Born charges with their ground state (36 atoms, 3×3×3 k-mesh): 28 min on 16 vCPUs (Intel Xeon)."]}}